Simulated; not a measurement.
{"property": "XPS core-level shifts at a defect", "host": "bulk hexagonal BN", "formula": "BN", "space_group": "P6_3/mmc", "defect": "N on a site of B next to O on a site of N", "symbol": "N_B–O_N(+1)", "charge": 1, "series": ["Core-level shifts of O in bulk hexagonal BN", "Core-level shifts of the host's atoms around a guest on a site of N next to N on a site of B in bulk hexagonal BN"], "method": "Every value is calculated by DFT, and not measured, in the plane-wave PAW program VASP 6.6.1. The cell has 168 sites, on the measured lattice (Wyckoff, Crystal Structures, volume 1, 1963), with one mean-value k-point, a cutoff of 410 eV and the PAW files B_GW, N and O. The start is the lowest state of this charge in an earlier search of many sites, shapes and spins, in r²SCAN and HSE06. Its relaxation is in the meta-GGA r²SCAN, as a closed shell. That state's bonds, charges and core levels are used to choose at most three atoms, within 5.5 Å of the defect. On that structure, r²SCAN, the screened hybrid HSE06 and the GGA PBEsol give each one's binding energy as the difference of two total energies (ΔSCF), without and with a whole core hole. Its electron leaves the cell, the valence electrons relax, and the atoms and the other core electrons are held. The hole has no spin, and there is no spin–orbit coupling. Such an energy holds a constant of the PAW file, so only its shift is given, from a reference in the same supercell. Our own code aligns each cell with the perfect one by its far atoms' core levels, and takes out the potential of a charged defect's images, as Kumagai and Oba's point charges (Phys. Rev. B 89, 195205) in the crystal's calculated static permittivity. Bader charges are from critic2, with the smooth valence density summed in the whole density's basins, so they can differ from all-electron ones. The warm-ups start from neutral atoms' density, which in a charged cell draws a harmless warning from VASP's mixer (BRMIX).", "definitions": "A positive shift is to a higher binding energy. It's that between two peaks of one sample, with one Fermi level, in the limit of few defects. A defect that moves the Fermi level also moves all the peaks together, which isn't counted. A charged defect's own potential is counted, with no screening by free carriers or by a nearby defect of the other sign. The initial-state part is from the Kohn–Sham core level in the ground state, and the screening part is the rest, which is negative where the electrons screen the hole better than at the reference. The final state is the one that an SCF with a closed shell reached, and there are no satellites, widths or intensities. Few atoms lie beside a dilute defect, so a shift doesn't show that its peak could be seen. A small v is a vacancy.", "lab_check": "This method missed its lab check, whose mark was a mean miss of 25%. On 36 shifts of a host's atom with one or two known bonds changed, r²SCAN's mean miss was 0.63 eV, or 56% of the measured shifts' mean size (59% in HSE06 and 52% in PBEsol). Of the 34 that were measured at 0.3 eV or more, it gave 33 the right sign and 1 almost no shift, but it gave the smaller shift of Si–H in silicon the wrong sign. All are lines of O, C, Si, Ge or As, so no metal's line was checked, and none was measured at a lone defect in a bulk crystal. They are of the same bond at a surface, at an interface or in a film, where its strain, screening and charge differ. Our shift was too large in 13 of the 14 where our defect was charged (mostly O–H), and too small in 15 of the 22 where it was neutral. On 6 shifts between two forms of a guest, mostly in heavily doped or implanted samples, r²SCAN's mean miss was 2.55 eV (89%), with every sign right. Most of that miss is from two shifts in SiO₂ between forms of opposite charge, which it made about 2.5 times too large.", "known_error": "In our tests in r²SCAN, a cell about twice as large moved 35 shifts at 16 charged defects by a mean 0.02 eV (1.5% of their mean size) and at most 0.08, and 12 shifts at 6 neutral ones by a mean 0.04 eV (6%) and at most 0.15, at a deep defect in silicon. A cutoff of 600 eV with harder PAW files for the light elements moved 20 shifts by a mean 0.01 eV (0.7%). Like atoms' core levels in the perfect cells differ by up to 0.04 eV, and mostly by under 0.01, so a shift of under 0.1 eV means little. Searching 61 defects again, with three times the random moves, found a lower state at 7 of their 183 stable charges (4%).", "notes": ["In our test on one pair of gas molecules, the frozen core of this PAW file for B made the B 1s shift 7% larger than all-electron ΔSCF's in PySCF."], "lines": [{"line": "O 1s", "atom": "O2", "which": "the defect's own O", "neighbours_in_r²SCAN": "2 B at 1.38 Å", "Bader_charge_in_r²SCAN_e": -1.56, "against": "the line of O_N(+1) in the same crystal", "shift_eV": {"r²SCAN": -3.21, "HSE06": -3.28, "PBEsol": -3.13}, "agreement_between_methods": "The three methods agree on the sign. They span 0.15 eV, or 5% of their mean size.", "parts_in_r²SCAN_eV": {"initial_state": -3.17, "screening": -0.04}, "alignment_and_images_included_in_r²SCAN_eV": -0.01, "reference_sites_in_r²SCAN": [{"neighbours": "3 B at 1.49 Å", "Bader_charge_e": -1.62}]}, {"line": "N 1s", "atom": "N1", "which": "part of the defect itself, on no site of N's own or sharing one", "neighbours_in_r²SCAN": "2 N at 1.32 Å", "Bader_charge_in_r²SCAN_e": 0.05, "against": "the line of N in the perfect crystal", "no_value": {"r²SCAN": "With the core hole, the far atoms feel about half of the usual charge or less, by a rough test of ours. So unless a filled defect level is only polarised, the valence band may have given the defect much of an electron, leaving a hole spread over the cell, whose energy this cell can't give."}}, {"line": "B 1s", "atom": "B6", "which": "the B whose bonds the defect changes most, or one of several such, which is on or near a site of its own, 1.4 Å from the nearest part of the defect", "neighbours_in_r²SCAN": "1 O at 1.38 Å and 2 N at 1.43 to 1.46 Å", "Bader_charge_in_r²SCAN_e": 2.27, "against": "the line of B in the perfect crystal", "shift_eV": {"r²SCAN": 1.65, "HSE06": 1.66, "PBEsol": 1.58}, "agreement_between_methods": "The three methods agree on the sign. They span 0.08 eV, or 5% of their mean size.", "parts_in_r²SCAN_eV": {"initial_state": 1.51, "screening": 0.14}, "alignment_and_images_included_in_r²SCAN_eV": 0.67, "reference_sites_in_r²SCAN": [{"neighbours": "3 N at 1.45 Å", "Bader_charge_e": 2.22}]}], "structure_in_r²SCAN": {"shape": "One N lies 0.50 Å from a 3-fold site of B, with 2 N at 1.32 Å. One O lies 0.69 Å from a 3-fold site of N, with 2 B at 1.38 Å. Those two atoms are 2.22 Å apart.", "largest_force_eV_per_Å": 0.02, "triplet_above_the_closed_shell_at_this_structure_and_k_point_eV": 1.85, "nearest_and_most_shifted_atoms": {"columns": "atom, x, y and z (Å from the defect's middle), Bader charge (e), and initial-state shift (eV; B 1s, N 1s and O 1s) from its own site in the perfect crystal, or for one of the defect's own atoms from its reference", "rows": ["N1 -0.834 0.494 0.540 +0.05 +5.25", "O2 0.834 -0.494 -0.540 -1.56 -3.17", "N3 -1.929 -0.197 0.276 -1.22 +3.80", "N4 -0.791 1.789 0.280 -1.22 +3.76", "B5 0.696 -1.812 -0.155 +2.27 +1.50", "B6 1.901 0.293 -0.152 +2.27 +1.51", "N7 3.143 -0.383 0.030 -2.22 +0.64", "N8 1.897 -2.557 0.022 -2.22 +0.64", "B9 -3.238 0.467 0.099 +2.21 +1.43", "B10 -2.014 2.598 0.100 +2.21 +1.43", "B11 0.573 2.483 0.185 +2.21 +1.89", "B12 -1.853 -1.734 0.183 +2.21 +1.93", "N13 -0.607 -2.439 0.049 -2.20 +1.31", "N14 1.794 1.739 0.046 -2.20 +1.29", "B15 3.147 -1.830 0.038 +2.22 +0.62", "B16 0.591 -0.355 -3.283 +2.23 +0.51"]}, "references": {"O_N(+1)": "One O lies on a 3-fold site of N, with 3 B at 1.49 Å."}, "primitive_cell_Å": ["2.5040 0.0000 0.0000", "-1.2520 2.1685 0.0000", "0.0000 0.0000 6.6610"], "supercell_matrix": [[-2, 3, -1], [-2, 3, 1], [5, 3, -1]], "nearest_image_Å": 12.8}, "run_times": ["r²SCAN relaxation in VASP, with core levels and a triplet's single point, 2 runs (168 atoms): 354 to 574 s each on 16 vCPUs (AMD EPYC, Intel Xeon).", "r²SCAN relaxation of the perfect cell in VASP, with core levels (168 atoms): 107 s on 16 vCPUs (AMD EPYC).", "r²SCAN single point in VASP, and its Bader charges in critic2, 3 runs (168 atoms): 160 to 214 s each on 16 vCPUs (AMD EPYC).", "r²SCAN single points without a core hole and with each, in VASP, from a semilocal warm-up, 4 runs (168 atoms): 296 to 662 s each on 16 vCPUs (AMD EPYC, Intel Xeon).", "HSE06 single point without a core hole, in VASP, from a semilocal warm-up, 3 runs (168 atoms): 479 to 574 s each on 16 vCPUs (AMD EPYC, Intel Xeon).", "HSE06 single point with a core hole, in VASP, from a semilocal warm-up, 5 runs (168 atoms): 361 to 503 s each on 16 vCPUs (AMD EPYC, Intel Xeon).", "PBEsol single points without a core hole and with each, in VASP, from a semilocal warm-up, 4 runs (168 atoms): 116 to 303 s each on 16 vCPUs (AMD EPYC).", "PBEsol single point without a core hole, in VASP, from a semilocal warm-up (168 atoms): 57 s on 16 vCPUs (AMD EPYC)."]}